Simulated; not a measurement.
{"formula": "GaNb4Te4Se4", "space_group": "F-43m", "property": "relaxed structure and formation energy", "method": {"name": "r²SCAN+rVV10", "program": "dft", "known_error": "On compounds with a large volume per atom in our tests, it missed measured formation enthalpies by 0.06 eV per atom and volumes by 1.7% on average. Its competing phases and elements may have used any of our builds. Put on one zero, their energies agreed within 0.13 meV per atom in nine of ten, but about one magnetic run in fifty ended in another state."}, "notes": ["A learned potential took the relaxation's first steps, and DFT finished it. No distortion of lower symmetry was looked for, except any that an order of spins or orbitals brings, so the crystal may be unstable against one.", "The values with spin–orbit coupling rest on a further run, with no atom moved and the spins started along c. All the others leave it out.", "The hull is built from a list of measured and predicted phases of these elements, in the same method. Most of those were relaxed by a learned potential and then loosely by DFT, which in a few left the potential's cell as it was.", "In our tests the cohesive energies of 22 transition metals missed by 0.4 eV per atom on average, and a compound carries its elements' errors in proportion.", "Our list of phases has no other structure of this formula, so none was compared.", "r²SCAN+rVV10 can choose the wrong magnetic order, or give one to a crystal that really has none."], "caution": "Some of these results are doubtful; see the notes after them.", "structure": {"cell": {"a": 10.959}, "sites": [["Ga", "4a", 0, 0, 0], ["Nb", "16e", 0.4024, 0.4024, 0.4024], ["Te", "16e", 0.1356, 0.1356, 0.1356], ["Se", "16e", 0.6303, 0.6303, 0.6303]], "relaxed_in": "r²SCAN+rVV10", "before_relaxation": {"source": "a calculated one, made by putting other elements into a structure from the Materials Project or the Crystallography Open Database and relaxing it with the learned potential PET-OMat", "space_group": "F-43m", "cell": {"a": 11.06}, "sites": [["Ga", "4a", 0, 0, 0], ["Nb", "16e", 0.4021, 0.4021, 0.4021], ["Te", "16e", 0.1367, 0.1367, 0.1367], ["Se", "16e", 0.6301, 0.6301, 0.6301]]}}, "values": {"formation_energy_eV_per_atom": -0.793, "energy_above_hull_meV_per_atom": 0, "cohesive_energy_eV_per_atom": 4.71, "band_gap_eV": 0.3, "gap_is_direct": false, "least_direct_gap_eV": 0.34, "density_g_per_cm3": 6.4, "volume_Å3_per_atom": 25.31, "magnetic_order": "ferromagnetic", "kind_of_order_is_decided_in_this_method": false, "net_moment_μB_per_formula_unit": 1.0, "formation_energy_with_spin_orbit_eV_per_atom": -0.789, "band_gap_with_spin_orbit_eV": 0.29, "dimensions_of_bonding": 3, "is_polar": false, "nearest_neighbours_Å": {"Nb–Se": 2.55, "Ga–Te": 2.57}, "neighbours": {"Ga": "4 Te at 2.57 Å [GaTe₄ tetrahedron]", "Nb": "3 Se at 2.55 Å, 3 Te at 2.98 Å and 3 Nb at 3.03 Å [NbSe₃Te₃ octahedron, angles 73 to 105°]", "Te": "1 Ga at 2.57 Å and 3 Nb at 2.98 Å", "Se": "3 Nb at 2.55 Å"}, "lowest_mixture_of_other_formulas": [{"formula": "GaNb4Te6Se2", "space_group": "Imm2", "share_of_atoms": 0.5, "formation_energy_eV_per_atom": -0.673, "structure_is_by_analogy": true}, {"formula": "Nb5Se8", "space_group": "P6_3/mmc", "share_of_atoms": 0.375, "formation_energy_eV_per_atom": -1.054, "structure_is_by_analogy": true}, {"formula": "Ga2Te3", "space_group": "Cc", "share_of_atoms": 0.096, "formation_energy_eV_per_atom": -0.382, "structure_is_from": "the Materials Project"}, {"formula": "NbTe2", "space_group": "C2/m", "share_of_atoms": 0.029, "formation_energy_eV_per_atom": -0.547, "structure_is_from": "the Materials Project"}], "energy_above_that_mixture_meV_per_atom": -9}, "notes_on_the_results": {"notes": ["Another state ties with parallel spins, which are shown by convention.", "Through its 4 Te, Ga shares corners with 12 Nb. Through its 3 Te and 3 Se, Nb shares edges with 6 Nb, and corners with 3 Ga.", "The formation energy is relative to α-Ga, bcc Nb, trigonal Te and trigonal Se.", "The relaxed crystal is itself among the listed phases, one from our own calculations.", "The magnetic order is undecided, since the lowest states are too close to rank with confidence.", "A distortion to a lower symmetry strains the crystal by up to 1.2% and shifts atoms by up to 0.09 Å, which is averaged out in the structure that is given. Before that averaging, half of Nb has 3 Se at 2.56 Å and half has 3 Se (1 at 2.52 and 2 at 2.55 Å).", "The band gap is indirect, from a point near k = (0.47, 0, 0) to X. Both edges of the gap belong to the majority spin. The least direct gap within one spin lies at X. Here k is in the reciprocal axes of the conventional cell.", "Spin–orbit coupling changes the gap by at most a third, and on average narrows the direct gaps by under a third of the least one, so the bands are taken not to be inverted by it.", "In r²SCAN+rVV10, a gap as narrow as this crystal's is often half the real one, or less."]}, "run_times": {"relaxation_and_ground_state": ["The learned potential PET-MAD, first guess at the structure, which DFT may not use (13 atoms): 12 s on 4 vCPUs (AMD EPYC).", "r²SCAN+rVV10 single point, 27 runs: from 7 s (13 atoms, 5×5×5 k-mesh, light settings) to 2.3 min (13 atoms, 4×4×4 k-mesh, spin-polarised, light settings) on 4 vCPUs, summing to 24 min.", "r²SCAN+rVV10 single point, 2 runs (spin-polarised, light settings): 19 s (13 atoms, 4×4×4 k-mesh) and 46 s (26 atoms, 64 k-points) on 16 vCPUs (AMD EPYC).", "r²SCAN+rVV10 relaxation, 6 runs (13 atoms, spin-polarised): from 28 s (5×5×5 k-mesh, 2 steps) to 2.8 min (4×4×4 k-mesh, 8 steps) on 4 vCPUs (Intel Xeon), summing to 11 min.", "r²SCAN+rVV10 relaxation, 3 runs (spin-polarised): from 4 s (13 atoms, 128 k-points, 2 steps) to 8 s (26 atoms, 64 k-points, 8 steps) on one H100 GPU, summing to 18 s.", "r²SCAN+rVV10 relaxation, 2 runs (13 atoms, 5×5×5 k-mesh, spin-polarised): 12 s (2 steps) and 61 s (9 steps) on 16 vCPUs (AMD EPYC).", "r²SCAN+rVV10 single point with band energies, 4 runs (13 atoms, spin-polarised): from 59 s (5×5×5 k-mesh, bands at 21 k-points) to 3.1 min (48 k-points, bands at 16 k-points) on 4 vCPUs, summing to 8.5 min.", "r²SCAN+rVV10+SOC single point with band energies (13 atoms, 48 k-points, bands at 16 k-points): 11 min on 4 vCPUs (Intel Xeon 6975P-C).", "r²SCAN+rVV10+SOC single point with band energies (13 atoms, 48 k-points, with a search for the band edges over many further k-points): 14 min on 16 vCPUs (AMD EPYC).", "Together these used 8.1 vCPU-hours and 18 s of an H100."]}}